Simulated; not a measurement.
{"formula": "SmCuW2O8", "space_group": "P-1", "property": "orbital make-up of the electronic states", "method": {"name": "r²SCAN, with Löwdin's projections of the states", "program": "our DFT code", "known_error": "In our tests on 61 crystals, our DFT code and VASP agreed within 0.05 eV on a centre and 1 point on a share nine times in ten, but another choice of orbitals often changes a share by 10 to 60% of itself, and typically moves a centre by 0.1 eV, or by 0.3 for an early metal's d and 0.7 for a metal's p."}, "notes": ["Our DFT code projects the states on free atoms' orbitals, made orthogonal by Löwdin's method, and our own script averages over energy, so counts and shares are approximate.", "A shell's centre is the mean energy of the middle 80% of its filled states, over all its element's atoms, and its marks are the means around their 10% and 90% points. Its count includes its share of the bonds, so a formally empty shell has one too.", "What a shell has below the lowest energy that is counted, as in the 2s bands of N, O and F, is left out, so its count can be short.", "Energies are from the valence-band top, and states are counted down to −12 eV. A shell may have gaps between its marks, so its centre is a mean and needn't be a level. Weight in a distant band can pull a mark far out, and the centre too.", "The shares of the highest filled and the lowest empty state are means over any states that are degenerate with them. Those within 0.3 eV can differ, since a flatter band nearby can outweigh that state.", "The rest of the states lies in shells that aren't named, such as most elements' outer s, or in no orbital, as between the atoms. Most metals' empty p shells aren't projected on, so their neighbours' counts and shares take in part of that weight.", "The d shell of Sm is wide enough to take in part of the neighbours' states, so its weight in the filled states can be too high.", "These states are calculated without spin–orbit coupling, which would split W 5d.", "The remaining notes are on the crystal's structure and ground state.", "Sm is calculated as trivalent, with its 4f electrons held in the core, so their moment and levels are left out. Its PAW file is pslibrary's, regenerated with an added f projector that was set by agreement with VASP.", "r²SCAN binds monovalent Cu in oxides too weakly against divalent Cu and the metal, by about 0.1 eV for each Cu atom in our test against measurement. So it makes Cu₂O unstable against CuO and Cu, though the real one is stable. Sm's empty 4f level may really lie below the conduction band, and narrow the gap.", "r²SCAN puts Cu's and Ag's filled d levels too high, so such a compound's gap is typically 0.8 to 1.5 eV too narrow, and can close.", "The ground state's values with spin–orbit coupling are our DFT code's without it, plus the changes that VASP finds in r²SCAN, since our DFT code can't add it with our PAW files that hold 4f electrons in the core."], "structure": {"cell": {"a": 7.164, "b": 7.343, "c": 7.465, "alpha": 115.18, "beta": 115.29, "gamma": 91.39}, "sites": [["Sm", "2i", 0.1775, 0.2827, 0.4528], ["Cu", "2i", 0.2258, 0.6869, -0.0324], ["W", "2i", 0.2714, 0.3006, 0.0327], ["W", "2i", 0.3526, 0.8965, 0.6998], ["O", "2i", 0.0565, 0.3118, 0.1004], ["O", "2i", 0.1446, 0.9909, 0.8019], ["O", "2i", 0.1771, 0.6393, 0.5521], ["O", "2i", 0.1918, 0.3638, 0.8074], ["O", "2i", 0.2851, 0.9864, 0.5033], ["O", "2i", 0.39, 0.1722, 0.263], ["O", "2i", 0.4672, 0.5352, 0.2639], ["O", "2i", 0.4832, 0.8269, 0.0138]], "relaxed_in": "r²SCAN", "starting_structure": "a measured one from the Crystallography Open Database"}, "values": {"filled_shells": {"Sm 5d": {"electrons_per_atom": 1.1, "centre_eV": -5.45, "lower_mark_eV": -7.5, "upper_mark_eV": -3.3}, "Cu 3d": {"electrons_per_atom": 9.7, "centre_eV": -0.85, "lower_mark_eV": -2.9, "upper_mark_eV": -0.2}, "W 5d": {"electrons_per_atom": 3.1, "centre_eV": -6.4, "lower_mark_eV": -7.8, "upper_mark_eV": -4.0}, "O 2p": {"electrons_per_atom": 4.8, "centre_eV": -4.83, "lower_mark_eV": -7.3, "upper_mark_eV": -3.1}}, "shares_within_0.3_eV_of_the_valence_band_top_percent": {"Cu 3d": 74, "O 2p": 14, "W 5d": 5, "the rest": 6}, "shares_within_0.3_eV_of_the_conduction_band_bottom_percent": {"W 5d": 63, "O 2p": 25, "Sm 5d": 6, "Cu 3d": 2, "the rest": 5}, "shares_of_the_highest_filled_state_percent": {"Cu 3d": 73, "O 2p": 18, "W 5d": 3, "Sm 5d": 1, "the rest": 6}, "shares_of_the_lowest_empty_state_percent": {"W 5d": 62, "O 2p": 24, "Sm 5d": 7, "Cu 3d": 2, "the rest": 5}}, "ground_state": {"method": "r²SCAN", "program": "our DFT code", "energy_above_hull_meV_per_atom": 20, "magnetic_order_without_4f_moments": "none"}, "run_times": {"this_property": ["Our DFT code, r²SCAN single point with density of states (24 atoms, 80 k-points, 810-point k-mesh for the density of states): 99 s on 16 vCPUs (AMD EPYC)."]}}